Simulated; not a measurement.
{"formula": "Li3Ca2OsO6", "space_group": "C2/m", "property": "a calculation that gave no result", "of": {"calculation": "magnetocrystalline anisotropy", "settings": {"functional": "r2SCAN", "self-consistent": false}}, "method": {"name": "magnetocrystalline anisotropy, for the crystal as relaxed in r²SCAN", "program": "dft"}, "notes": ["The remaining notes are on the crystal's structure and ground state.", "With spin–orbit coupling a gap in r²SCAN is usually too narrow, so it needn't be nearer the real one than the gap without.", "The magnetic orders were compared without spin–orbit coupling, which is strong on Os, and can change which is lowest.", "r²SCAN can choose the wrong magnetic order, or give one to a crystal that really has none."], "caution": "The crystal's structure or ground state is in some doubt; see the notes after the results.", "structure": {"cell": {"a": 5.492, "b": 9.949, "c": 5.188, "beta": 108.16}, "sites": [["Li", "2a", 0, 0, 0], ["Li", "4g", 0, 0.3749, 0], ["Ca", "4h", 0, 0.1698, 0.5], ["Os", "2d", 0, 0.5, 0.5], ["O", "4i", 0.2711, 0, 0.7328], ["O", "8j", 0.212, 0.3587, 0.738]], "relaxed_in": "r²SCAN", "starting_structure": "a calculated one from the Alexandria database"}, "ground_state": {"method": "r²SCAN", "program": "dft", "energy_above_hull_meV_per_atom": 30, "magnetic_order": "antiferromagnetic"}, "notes_on_the_results": {"notes": ["The anisotropy is not settled, since second variation couldn't be solved, and self-consistent runs alone aren't made for an order of so low a symmetry. The finest k-mesh has 45 points, with a smearing of 0.05 eV.", "The remaining notes are on the crystal's structure and ground state.", "Without a U, the gap in r²SCAN of a compound with moments on an open d shell can be several times too narrow."]}, "run_times": {"this_calculation": ["r²SCAN single point with force-theorem magnetic anisotropy, stopped by an error (24 atoms, 45 k-points, spin-polarised): 36 s on 16 vCPUs (Intel Xeon).", "r²SCAN single point (24 atoms, 45 k-points, spin-polarised): 8 s on 16 vCPUs (AMD EPYC).", "pymatgen, Ewald sums of magnetic dipoles: 1 s on 4 vCPUs (Intel Xeon).", "Together these used 12 vCPU-minutes."]}}